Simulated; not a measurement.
{"step": "Ti(NH)Cl* → TiCl* + NH*", "face": "TiN(100)", "about": "Part of a network of reactions for the thermal atomic layer deposition of TiN on itself. The slab was cut from the crystal at rev-vdW-DF2's lattice (a = 4.230 Å), and is 6.4 Å thick, with its lowest 50% of atoms held and N and Ti outermost. In rev-vdW-DF2 it had the lowest surface energy of 6 endings with the film's own formula, of 6 low-index faces that aren't polar, each in its smallest cell. In rev-vdW-DF2's tests of this slab with Cl, CO and an adatom, a finer k-mesh than the energies' moved an energy of adsorption by up to 0.03 eV (1.4%), a wider cell (where the site was the same) by 0.010 eV (0.5%), and more held layers by 0.12 eV (6.2%), where the percentages are of those energies' mean size. Its low work function can bring the program's warning of density in the vacuum, but 7.5 Å more vacuum moved the energies of NH₃, NH₂ and Br by under 0.001 eV (0.1% of their binding). Vibrations are taken on a rigid slab, so by the reduced mass the stretch of a bond to one of its N, other than H's, can be a quarter or more too low.", "method": "Plane-wave PAW DFT in our DFT code. rev-vdW-DF2 made the structures and vibrations, from starts that learned potentials proposed, and r²SCAN+rVV10, optB88-vdW and RPBE are single points on those structures. optB88-vdW is close kin to rev-vdW-DF2, so their agreement shows little, and RPBE has no dispersion, so it binds large fragments too weakly. A star marks what is adsorbed. Each fragment is alone in its cell on a clean face, where a film that grows is crowded and rough. Energies are electronic, with no zero-point energy unless they say so. The slab is Ti48N48, with its lowest 48 atoms held, in a cell of 1.07 nm² by 22.5 Å, with a dipole correction. Its k-mesh is 2×2 shifted for structures and 3×3 for energies, which are extrapolated from a Gaussian smearing of 0.2 eV. Each energy had a search for lower electronic states. rev-vdW-DF2's also tested for a magnet, and the other methods have spin only where it found one. Wavenumbers are with the slab held still, so by the reduced mass the stretch of a bond to one of its atoms is too low, by up to about half where that atom is much the lighter. Reactants and products are each at their lowest found, and apart, from runs that aren't among those timed here. Atoms count as bonded within 1.22 times the sum of their covalent radii plus 0.1 Å, and hollows of different stacking aren't told apart.", "search": "The learned potential PET-MAD began 18 scans and 40 guesses with the bonds half made, and refined the lowest, which it also tried at 24 other places. Another learned potential climbed from 32 copies of the lowest tops. DFT tried 1 of the lowest paths, and a lower one may exist. Moves between sites and conformers are taken to be faster than the step. One calculator jumped between all these structures, which is the likely cause of any warning on its trajectory's energy.", "known_errors": ["Against 15 barriers of small molecules on Ru, Rh, Ir and NiAl, derived from measurements (three are those of functionals that match molecular beams, one of them RPBE), the mean absolute error was 0.41 eV (46% of the mean size) in rev-vdW-DF2, 0.50 (55%) in r²SCAN+rVV10, 0.35 (39%) in optB88-vdW and 0.16 (18%) in RPBE. On average rev-vdW-DF2 put the 7 from the gas 0.56 eV (77%) too low, the 5 splittings on the surface 0.29 eV (31%) too low and the 3 recombinations 0.28 eV (22%) too high. In rev-vdW-DF2, 29 differences between them of over 0.2 eV (0.87 on average) were 58% off, and 86% had the right sign. So rev-vdW-DF2 missed our pass mark (0.2 eV and 25%, with differences under 50% off and 85% right in sign). RPBE met it. Trends between faces are barely tested. No measured case had a halogen, a precursor or a large ligand, or was on Mo or a silicide.", "In all 26 whole reactions that were checked against tabulated enthalpies (of metal halides, carbonyls and RuO₄), all four methods put the way from the gaseous precursor to the film too far uphill, by a mean 1.6 to 1.9 eV a molecule (47% to 57% of the mean size). Their spread doesn't show this error, and how it's shared among the steps is unknown.", "A random 162 steps were searched again on PET-MAD alone, about three times as hard and from another seed. In rev-vdW-DF2 its top was over 0.1 eV lower (about 14% of a typical barrier) in 24, and that much higher in 11. Only 10 of the lower ones were converged saddles that lead to the products, and those were at most 0.5 eV lower.", "As a test of the program alone, VASP made r²SCAN+rVV10 single points on the same structures for 1099 steps of smaller fragments without spin. Its barriers differed from our DFT code's by a mean 0.004 eV (0.6% of their mean size), and by at most 0.03."], "outcome": "The top is a saddle that was converged on DFT's forces, with a negative curvature along its mode. DFT relaxations from its two sides gave the structures before and after it. Those could stop at 0.05 eV/Å, so either may be a shelf and no true minimum.", "top_above_the_reactants_eV": {"rev-vdW-DF2": 2.67, "r²SCAN+rVV10": 2.64, "optB88-vdW": 2.58, "RPBE": 2.48, "range": "0.19 eV, 7% of their mean size (0.09 eV without RPBE)"}, "reaction_energy_eV": {"rev-vdW-DF2": 2.49, "r²SCAN+rVV10": 2.36, "optB88-vdW": 2.4, "RPBE": 2.24, "range": "0.25 eV, 11% of their mean size (0.13 eV without RPBE)", "signs": "agree"}, "rates": {"about": "By transition-state theory, at kT/h over the highest in free energy of the top and the two sides, with no tunnelling, diffusion or count of equivalent paths. Where two fragments meet, a constant is per site, and is to be multiplied by both coverages. The adsorbate's atoms vibrate harmonically on a rigid slab, with imaginary modes and those under 50 cm⁻¹ raised to that, which understates the entropy of what is loosely bound.", "°C": [200, 300, 400], "forward": {"rev-vdW-DF2_zero_point_change_to_the_top_eV": -0.02, "rev-vdW-DF2_prefactor_over_the_top_at_300_°C_per_s": "3.8e+12", "log10_rate_constant_per_s": {"rev-vdW-DF2": [-15.7, -10.7, -7.2], "r²SCAN+rVV10": [-15.4, -10.5, -7.1], "optB88-vdW": [-14.8, -10.0, -6.6], "RPBE": [-13.7, -9.1, -5.9], "range": [2.0, 1.6, 1.3], "range_without_RPBE": [0.9, 0.7, 0.6]}}, "backward": {"rev-vdW-DF2_zero_point_change_to_the_top_eV": 0.0, "rev-vdW-DF2_prefactor_over_the_top_at_300_°C_per_s": "1.2e+12", "log10_rate_constant_per_s": {"rev-vdW-DF2": [10.2, 10.6, 10.8], "r²SCAN+rVV10": [9.2, 9.7, 10.0], "optB88-vdW": [10.2, 10.5, 10.7], "RPBE": [9.5, 10.0, 10.3], "range": [1.0, 0.9, 0.8], "range_without_RPBE": [1.0, 0.9, 0.8]}}}, "in_rev-vdW-DF2": {"apart": {"Ti(NH)Cl*": "Ti to 1 N and 4 Ti; Cl to 1 Ti; N to 1 Ti", "TiCl*": "Ti to 1 N and 4 Ti; Cl to 1 Ti", "NH*": "N to 1 Ti"}, "along_the_path": {"before": {"eV_against_the_top_on_the_structures_mesh": -2.72, "parting_Ti1–N3_Å": 1.83, "bonded": "Ti to 1 N and 4 Ti; Cl to 1 Ti; N to 1 Ti"}, "top": {"eV_against_the_top_on_the_structures_mesh": 0.0, "parting_Ti1–N3_Å": 4.25, "bonded": "Ti to 1 N and 4 Ti; Cl to 1 Ti; N to 1 Ti"}, "after": {"eV_against_the_top_on_the_structures_mesh": -0.09, "parting_Ti1–N3_Å": 4.84, "bonded": "Ti to 1 N and 4 Ti; Cl to 1 Ti; N to 1 Ti"}}, "at_the_top": {"bonds_to_the_slab_Å": {"Ti1–N(s)": [1.88], "Ti1–Ti(s)": [2.59, 2.77, 3.16, 3.36], "Cl2–Ti(s)": [2.69], "N3–Ti(s)": [1.72]}, "own_bonds_Å": {"Ti1–Cl2": 2.34, "N3–H4": 1.02}, "bader_charge_e": -0.56, "bader_charges_e": {"Ti1": 0.99, "Cl2": -0.7, "N3": -1.2, "H4": 0.35}, "work_function_eV": {"clean": 3.17, "with_it": 3.73}, "d_band_centre_of_the_bonded_atoms_when_clean_eV": 0.79, "moment_of_the_cell_μB": 0.85, "largest_move_of_a_slab_atom_Å": 0.63, "wavenumbers_cm-1": "25 72 125 157 162 165 299 337 474 483 767 3465", "structure_Å": "Ti1 0.00 0.00 1.79; Cl2 -0.16 -2.18 2.61; N3 0.79 4.16 2.20; H4 0.80 4.24 3.22; Ti(s) -0.05 -2.57 -0.05; Ti(s) -0.98 1.74 -0.13; Ti(s) 1.75 -0.05 -0.13; Ti(s) -2.63 -0.86 -0.12; N(s) -0.46 -0.40 0.00; Ti(s) 0.77 4.13 0.48"}}, "doubts": ["Some of these results are doubtful; see the notes after them."], "notes_on_the_results": {"doubts": ["On a rigid slab the saddle has no imaginary mode, so its lowest one is left out of the rates."]}, "run_times": ["a search for a fragment's poses with the learned potential PET-MAD (100 atoms): 559 s on 16 vCPUs (Intel Xeon).", "a search for a step's saddles with the learned potential PET-MAD (100 atoms): 1,143 s on 16 vCPUs (AMD EPYC).", "rev-vdW-DF2 search for a saddle and its ends in our DFT code, with the learned potential PET-MAD choosing the steps (100 atoms): 1,696 s on 16 vCPUs (Intel Xeon).", "rev-vdW-DF2 relaxation of a slab in our DFT code (96 atoms): 72 s on 16 vCPUs (Intel Xeon).", "rev-vdW-DF2 single point on a slab in our DFT code, with a search for lower electronic states, 3 runs (96 to 100 atoms): 50 to 317 s each on 16 vCPUs (AMD EPYC, Intel Xeon).", "r²SCAN+rVV10 single point on a slab in our DFT code, with a search for lower electronic states, 2 runs (96 to 100 atoms): 131 to 921 s each on 16 vCPUs (AMD EPYC, Intel Xeon).", "optB88-vdW single point on a slab in our DFT code, with a search for lower electronic states, 2 runs (96 to 100 atoms): 105 to 299 s each on 16 vCPUs (AMD EPYC, Intel Xeon).", "RPBE single point on a slab in our DFT code, with a search for lower electronic states, 2 runs (96 to 100 atoms): 47 to 252 s each on 16 vCPUs (AMD EPYC, Intel Xeon).", "searches for saddles and their ends with a learned potential, and not DFT (100 atoms): 24 s on one shared H100.", "rev-vdW-DF2 force constants of an adsorbate by finite differences in our DFT code (100 atoms): 601 s on 16 vCPUs (AMD EPYC)."]}